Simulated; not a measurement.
{"material": "Ag(111) on HfC(001) (rock salt structure)", "family": "metal films on conducting carbides and nitrides", "design": {"metal": "Ag(111)", "substrate": "HfC(001)"}, "interface": "Ag(111) on HfC(001) (rock salt structure)", "metal_structure": "fcc", "model": "A clean film on a clean face, at 0 K. It is strained to a common cell with at least six of its atoms to a layer, and never to a smaller one or a multiple of that, even where the two lattices match, so it usually meets the face at many different sites. The work of adhesion is the work to part them, or twice the metal's surface energy if that is less. The contact angle follows from it by the Young–Dupré equation.", "method": "r²SCAN+rVV10 with PAW at 450 eV, in the DFT code. The learned potential PET-MAD searched for the face's reconstruction and the film's placing, and DFT relaxed the lowest that it found, with the ceramic's lower half held and the film's outer layers rigid. There is no dipole correction. Each material's crystal and surface energy, and an insulator's band edges, were calculated once beforehand, and aren't among this design's timed runs.", "check_against_measurements": {"summary": "The work of adhesion was compared with published wetting, mostly read at second hand (Samsonov 1980, Xiao 1996, Nicholas 1998, Frage 2002, and others). Nearly all is of liquid drops, whose works were divided by 0.78, the median ratio of the liquids' measured tensions to the calculated surface energies. Only six pairs on these crystals were scored, too few for a verdict. Changes between Ag, Cu, Co and Ni on TiN were 0.89 J/m² off, against 1.68 for predicting none. The one change of substrate was 2.7 J/m² off, against a single doubtful angle for Co on ZrN, so the least change is supported only for a change of metal. On TiN and TiC, Ag, Cu, Co and Sn came out 0.5 to 1.2 J/m² too high. Pairs that reacted in the laboratory or were disputed were left out, though some are allowed here, such as Co on TiC. The angle was not scored, and the height is unchecked. Those six are all on the rock salt structure. Two that were found later, Cu on Mo₂C and Ag on Ti₂SnC, were missed by 0.1 and 0.2 J/m². The second was calculated to wet fully, so its value is just twice silver's surface energy. The other structures are unchecked, as are films of Sb, Bi and compounds.", "properties": {"work of adhesion": {"bar": "missed, with an error in a change of 1.30 J/m² where at most 0.45 was allowed, on 4 independent changes where 8 were needed", "least_change_taken_as_resolved": "1.5 J/m²"}}}, "work_of_adhesion_J_per_m2": 1.71, "work_to_part_J_per_m2": 1.71, "work_to_part_before_sides_relax_J_per_m2": 1.86, "work_to_part_by_PET_MAD_J_per_m2": 1.13, "given_back_as_sides_relax_J_per_m2": {"film": 0.15, "ceramic": 0.01}, "contact_angle_degrees": 68, "metal_surface_energy_J_per_m2": 1.24, "ceramic_surface_energy_mean_of_both_faces_J_per_m2": 2.18, "first_layer_above_highest_ceramic_atom_angstrom": 2.44, "first_layer_to_nearest_ceramic_atom": {"Ag–C": {"least_angstrom": 2.37, "mean_angstrom": 2.74, "film_atoms": 15, "film_atoms_near_the_least": 8, "near_means_within_angstrom": 0.35}, "Ag–Hf": {"least_angstrom": 2.86, "mean_angstrom": 2.95, "film_atoms": 15, "film_atoms_near_the_least": 15, "near_means_within_angstrom": 0.35}}, "in_the_top_angstrom_of_a_cell_of_the_bare_face": "1 C and 1 Hf", "area_angstrom2": 107.2, "film_principal_strains": [0.0162, -0.0222], "angle_as_laid_between_film_shortest_in_plane_bond_and_face_shortest_repeat_degrees": 4.4, "k_mesh": [3, 3, 1], "structure_relaxed_by_PET_MAD": {"cell_angstrom": [[3.274, 9.822, 0.0], [-9.822, 3.274, 0.0], [0.0, 0.0, 27.603]], "elements": ["C", "C", "C", "C", "C", "C", "C", "C", "C", "C", "Hf", "Hf", "Hf", "Hf", "Hf", "Hf", "Hf", "Hf", "Hf", "Hf", "C", "C", "C", "C", "C", "C", "C", "C", "C", "C", "Hf", "Hf", "Hf", "Hf", "Hf", "Hf", "Hf", "Hf", "Hf", "Hf", "C", "C", "C", "C", "C", "C", "C", "C", "C", "C", "Hf", "Hf", "Hf", "Hf", "Hf", "Hf", "Hf", "Hf", "Hf", "Hf", "C", "C", "C", "C", "C", "C", "C", "C", "C", "C", "Hf", "Hf", "Hf", "Hf", "Hf", "Hf", "Hf", "Hf", "Hf", "Hf", "Ag", "Ag", "Ag", "Ag", "Ag", "Ag", "Ag", "Ag", "Ag", "Ag", "Ag", "Ag", "Ag", "Ag", "Ag", "Ag", "Ag", "Ag", "Ag", "Ag", "Ag", "Ag", "Ag", "Ag", "Ag", "Ag", "Ag", "Ag", "Ag", "Ag", "Ag", "Ag", "Ag", "Ag", "Ag", "Ag", "Ag", "Ag", "Ag", "Ag", "Ag", "Ag", "Ag", "Ag", "Ag", "Ag", "Ag", "Ag", "Ag", "Ag", "Ag", "Ag", "Ag", "Ag", "Ag", "Ag", "Ag", "Ag", "Ag", "Ag"], "positions_angstrom": [[-4.911, 4.911, 5.5], [-4.911, 8.185, 5.5], [-4.911, 11.459, 5.5], [-1.637, 4.911, 5.5], [-1.637, 8.185, 5.5], [-1.637, 11.459, 5.5], [-8.185, 4.911, 5.5], [1.637, 4.911, 5.5], [1.637, 8.185, 5.5], [-1.637, 1.636, 5.5], [-6.548, 3.274, 5.581], [-6.548, 6.548, 5.581], [-6.548, 9.822, 5.581], [-3.274, 3.274, 5.581], [-3.274, 6.548, 5.581], [-3.274, 9.822, 5.581], [-0.0, 0.0, 5.581], [0.0, 3.274, 5.581], [0.0, 6.548, 5.581], [-0.0, 9.822, 5.581], [-6.548, 3.274, 7.819], [-6.548, 6.548, 7.819], [-6.548, 9.822, 7.819], [-3.274, 3.274, 7.819], [-3.274, 6.548, 7.819], [-3.274, 9.822, 7.819], [0.0, 0.0, 7.819], [0.0, 3.274, 7.819], [0.0, 6.548, 7.819], [0.0, 9.822, 7.819], [-4.911, 4.911, 7.819], [-4.911, 8.185, 7.819], [-4.911, 11.459, 7.819], [-1.637, 4.911, 7.819], [-1.637, 8.185, 7.819], [-4.911, 1.637, 7.819], [-8.185, 4.911, 7.819], [1.637, 4.911, 7.819], [1.637, 8.185, 7.819], [-1.637, 1.637, 7.819], [-4.908, 4.91, 10.14], [-4.908, 8.185, 10.141], [-4.91, 11.458, 10.152], [-1.638, 4.908, 10.142], [-1.639, 8.183, 10.14], [-4.911, 1.636, 10.141], [-8.186, 4.91, 10.165], [1.638, 4.909, 10.172], [1.639, 8.182, 10.167], [-1.637, 1.635, 10.153], [-6.547, 3.279, 10.113], [-6.548, 6.55, 10.118], [-6.547, 9.824, 10.12], [-3.272, 3.27, 10.106], [-3.271, 6.549, 10.1], [-3.272, 9.829, 10.105], [0.002, 0.001, 10.118], [0.002, 3.275, 10.119], [0.004, 6.549, 10.119], [0.003, 9.821, 10.114], [-6.537, 3.286, 12.443], [-6.536, 6.547, 12.45], [-6.536, 9.814, 12.474], [-3.279, 3.263, 12.463], [-3.272, 6.548, 12.461], [-3.268, 9.835, 12.462], [0.001, -0.002, 12.481], [-0.011, 3.281, 12.473], [-0.013, 6.551, 12.45], [-0.011, 9.813, 12.444], [-4.895, 4.915, 12.35], [-4.895, 8.182, 12.348], [-4.904, 11.451, 12.37], [-1.642, 4.919, 12.353], [-1.643, 8.187, 12.35], [-4.908, 1.639, 12.355], [-8.183, 4.897, 12.394], [-8.183, 8.184, 12.404], [1.641, 8.202, 12.397], [-1.637, 1.653, 12.374], [-7.397, 16.734, 14.898], [-7.696, 13.899, 15.111], [-4.694, 20.904, 15.257], [-4.899, 18.069, 15.297], [-9.883, 18.334, 14.926], [-10.054, 15.594, 14.852], [-10.271, 12.76, 14.79], [-7.184, 19.653, 14.788], [-12.466, 19.709, 14.765], [-12.683, 16.783, 14.781], [-12.9, 13.958, 14.856], [-9.772, 21.048, 14.926], [-5.124, 15.239, 15.242], [-15.248, 15.683, 15.072], [-12.272, 22.651, 14.842], [-6.659, 18.112, 17.392], [-6.837, 15.284, 17.439], [-7.012, 12.445, 17.479], [-3.932, 19.419, 17.491], [-9.0, 19.628, 17.32], [-9.218, 16.791, 17.311], [-9.461, 13.953, 17.318], [-6.442, 20.94, 17.362], [-11.415, 21.12, 17.236], [-11.624, 18.276, 17.199], [-11.82, 15.445, 17.205], [-8.769, 22.45, 17.269], [-13.963, 19.827, 17.477], [-14.183, 16.96, 17.407], [-14.436, 14.124, 17.308], [-5.626, 19.428, 19.75], [-5.844, 16.59, 19.75], [-6.062, 13.753, 19.75], [-6.281, 10.915, 19.75], [-8.027, 20.956, 19.75], [-8.245, 18.118, 19.75], [-8.463, 15.281, 19.75], [-8.682, 12.443, 19.75], [-10.428, 22.484, 19.75], [-10.646, 19.646, 19.75], [-10.864, 16.809, 19.75], [-11.083, 13.971, 19.75], [-13.047, 21.174, 19.75], [-13.265, 18.337, 19.75], [-13.484, 15.499, 19.75], [-7.517, 16.663, 22.103], [-7.736, 13.826, 22.103], [-4.68, 20.81, 22.103], [-4.898, 17.973, 22.103], [-9.918, 18.191, 22.103], [-10.137, 15.354, 22.103], [-10.355, 12.516, 22.103], [-7.299, 19.501, 22.103], [-12.319, 19.719, 22.103], [-12.538, 16.881, 22.103], [-12.756, 14.044, 22.103], [-9.7, 21.029, 22.103], [-5.116, 15.135, 22.103], [-15.157, 15.572, 22.103], [-12.101, 22.556, 22.103]]}, "structure_relaxed_by_DFT": {"cell_angstrom": [[3.274, 9.822, 0.0], [-9.822, 3.274, 0.0], [0.0, 0.0, 27.603]], "elements": ["C", "C", "C", "C", "C", "C", "C", "C", "C", "C", "Hf", "Hf", "Hf", "Hf", "Hf", "Hf", "Hf", "Hf", "Hf", "Hf", "C", "C", "C", "C", "C", "C", "C", "C", "C", "C", "Hf", "Hf", "Hf", "Hf", "Hf", "Hf", "Hf", "Hf", "Hf", "Hf", "C", "C", "C", "C", "C", "C", "C", "C", "C", "C", "Hf", "Hf", "Hf", "Hf", "Hf", "Hf", "Hf", "Hf", "Hf", "Hf", "C", "C", "C", "C", "C", "C", "C", "C", "C", "C", "Hf", "Hf", "Hf", "Hf", "Hf", "Hf", "Hf", "Hf", "Hf", "Hf", "Ag", "Ag", "Ag", "Ag", "Ag", "Ag", "Ag", "Ag", "Ag", "Ag", "Ag", "Ag", "Ag", "Ag", "Ag", "Ag", "Ag", "Ag", "Ag", "Ag", "Ag", "Ag", "Ag", "Ag", "Ag", "Ag", "Ag", "Ag", "Ag", "Ag", "Ag", "Ag", "Ag", "Ag", "Ag", "Ag", "Ag", "Ag", "Ag", "Ag", "Ag", "Ag", "Ag", "Ag", "Ag", "Ag", "Ag", "Ag", "Ag", "Ag", "Ag", "Ag", "Ag", "Ag", "Ag", "Ag", "Ag", "Ag", "Ag", "Ag"], "positions_angstrom": [[-4.911, 4.911, 5.5], [-4.911, 8.185, 5.5], [-4.911, 11.459, 5.5], [-1.637, 4.911, 5.5], [-1.637, 8.185, 5.5], [-1.637, 11.459, 5.5], [-8.185, 4.911, 5.5], [1.637, 4.911, 5.5], [1.637, 8.185, 5.5], [-1.637, 1.636, 5.5], [-6.548, 3.274, 5.581], [-6.548, 6.548, 5.581], [-6.548, 9.822, 5.581], [-3.274, 3.274, 5.581], [-3.274, 6.548, 5.581], [-3.274, 9.822, 5.581], [0.0, 0.0, 5.581], [0.0, 3.274, 5.581], [0.0, 6.548, 5.581], [0.0, 9.822, 5.581], [-6.548, 3.274, 7.819], [-6.548, 6.548, 7.819], [-6.548, 9.822, 7.819], [-3.274, 3.274, 7.819], [-3.274, 6.548, 7.819], [-3.274, 9.822, 7.819], [0.0, 0.0, 7.819], [0.0, 3.274, 7.819], [0.0, 6.548, 7.819], [0.0, 9.822, 7.819], [-4.911, 4.911, 7.819], [-4.911, 8.185, 7.819], [-4.911, 11.459, 7.819], [-1.637, 4.911, 7.819], [-1.637, 8.185, 7.819], [-4.911, 1.637, 7.819], [-8.185, 4.911, 7.819], [1.637, 4.911, 7.819], [1.637, 8.185, 7.819], [-1.637, 1.637, 7.819], [-4.909, 4.912, 10.129], [-4.909, 8.185, 10.131], [-4.913, 11.46, 10.136], [-1.638, 4.913, 10.132], [-1.638, 8.186, 10.13], [-4.911, 1.638, 10.127], [-8.189, 4.913, 10.15], [1.637, 4.912, 10.154], [1.64, 8.185, 10.152], [-1.634, 1.638, 10.14], [-6.549, 3.275, 10.1], [-6.551, 6.548, 10.105], [-6.549, 9.822, 10.104], [-3.274, 3.275, 10.093], [-3.274, 6.549, 10.086], [-3.273, 9.822, 10.091], [-0.0, 0.001, 10.101], [0.0, 3.275, 10.105], [0.002, 6.55, 10.105], [0.002, 9.823, 10.101], [-6.537, 3.286, 12.435], [-6.533, 6.552, 12.443], [-6.532, 9.82, 12.466], [-3.282, 3.264, 12.455], [-3.275, 6.548, 12.478], [-3.268, 9.834, 12.459], [0.002, 0.0, 12.481], [-0.016, 3.279, 12.474], [-0.015, 6.548, 12.446], [-0.012, 9.813, 12.44], [-4.909, 4.911, 12.344], [-4.904, 8.178, 12.343], [-4.907, 11.449, 12.354], [-1.642, 4.923, 12.346], [-1.636, 8.187, 12.347], [-4.911, 1.637, 12.343], [-8.184, 4.9, 12.383], [-8.186, 8.185, 12.387], [1.635, 8.198, 12.385], [-1.643, 1.65, 12.363], [-7.371, 16.721, 14.832], [-7.715, 13.904, 15.075], [-4.734, 20.917, 15.222], [-4.916, 18.06, 15.244], [-9.866, 18.358, 14.878], [-10.043, 15.632, 14.786], [-10.289, 12.786, 14.771], [-7.189, 19.654, 14.777], [-12.488, 19.7, 14.749], [-12.707, 16.752, 14.745], [-12.94, 13.929, 14.788], [-9.778, 21.04, 14.886], [-5.127, 15.215, 15.205], [-15.289, 15.685, 15.017], [-12.322, 22.656, 14.797], [-6.662, 18.109, 17.325], [-6.836, 15.279, 17.373], [-7.016, 12.439, 17.413], [-3.942, 19.414, 17.416], [-9.005, 19.634, 17.27], [-9.21, 16.801, 17.242], [-9.458, 13.968, 17.274], [-6.449, 20.949, 17.323], [-11.43, 21.118, 17.168], [-11.626, 18.261, 17.135], [-11.82, 15.429, 17.129], [-8.778, 22.45, 17.206], [-13.966, 19.825, 17.408], [-14.186, 16.953, 17.347], [-14.45, 14.126, 17.234], [-5.622, 19.422, 19.649], [-5.84, 16.584, 19.649], [-6.058, 13.747, 19.649], [-6.277, 10.909, 19.649], [-8.023, 20.95, 19.649], [-8.241, 18.112, 19.649], [-8.459, 15.275, 19.649], [-8.678, 12.437, 19.649], [-10.424, 22.478, 19.649], [-10.642, 19.64, 19.649], [-10.86, 16.803, 19.649], [-11.079, 13.965, 19.649], [-13.043, 21.168, 19.649], [-13.261, 18.33, 19.649], [-13.48, 15.493, 19.649], [-7.514, 16.657, 22.002], [-7.732, 13.82, 22.002], [-4.676, 20.804, 22.002], [-4.894, 17.967, 22.002], [-9.914, 18.185, 22.002], [-10.133, 15.347, 22.002], [-10.351, 12.51, 22.002], [-7.295, 19.495, 22.002], [-12.316, 19.713, 22.002], [-12.534, 16.875, 22.002], [-12.752, 14.038, 22.002], [-9.696, 21.022, 22.002], [-5.112, 15.129, 22.002], [-15.153, 15.566, 22.002], [-12.097, 22.55, 22.002]]}, "run_times": ["search of a film's placings with PET-MAD (140 atoms): 60 s on 16 vCPUs (AMD EPYC).", "r²SCAN+rVV10 relaxation of a slab, 5 runs (60 to 140 atoms): 76 to 455 s each on 16 vCPUs (AMD EPYC, Intel Xeon)."]}